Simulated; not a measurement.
{"formula": "Hf2ZrRu5B2", "space_group": "P4/mbm", "property": "orbital make-up of the electronic states", "method": {"name": "r²SCAN, with Löwdin's projections of the states", "program": "our DFT code", "known_error": "In our tests on 61 crystals, our DFT code and VASP agreed within 0.05 eV on a centre and 1 point on a share nine times in ten, but another choice of orbitals often changes a share by 10 to 60% of itself, and typically moves a centre by 0.1 eV, or by 0.3 for an early metal's d and 0.7 for a metal's p."}, "notes": ["Our DFT code projects the states on free atoms' orbitals, made orthogonal by Löwdin's method, and our own script averages over energy, so counts and shares are approximate.", "A shell's centre is the mean energy of the middle 80% of its filled states, over all its element's atoms, and its marks are the means around their 10% and 90% points. Its count includes its share of the bonds, so a formally empty shell has one too.", "Energies are from the Fermi level, and states are counted down to −12 eV, or −17 for Hf 5d, Zr 4d and B 2p. A shell may have gaps between its marks, so its centre is a mean and needn't be a level. Weight in a distant band can pull a mark far out, and the centre too.", "Densities of states are of both spins, and are converged to about 5%, except beside narrow peaks and in dips. Those at the Fermi level are averaged over about 0.1 eV, so beside a steep edge they take in its tail.", "The rest of the states lies in shells that aren't named, such as most elements' outer s, or in no orbital, as between the atoms. Most metals' empty p shells aren't projected on, so their neighbours' counts and shares take in part of that weight.", "These states are calculated without spin–orbit coupling, which would split Hf 5d."], "structure": {"cell": {"a": 9.465, "c": 3.116}, "sites": [["Hf", "4g", 0.1752, 0.6752, 0], ["Zr", "2a", 0, 0, 0], ["Ru", "2c", 0, 0.5, 0.5], ["Ru", "8j", 0.0726, 0.2209, 0.5], ["B", "4g", 0.3784, 0.8784, 0]], "relaxed_in": "r²SCAN", "starting_structure": "a calculated one from the Alexandria database"}, "values": {"filled_shells": {"Hf 5d": {"electrons_per_atom": 2.8, "centre_eV": -2.46, "lower_mark_eV": -5.3, "upper_mark_eV": -0.5}, "Zr 4d": {"electrons_per_atom": 3.0, "centre_eV": -2.43, "lower_mark_eV": -4.4, "upper_mark_eV": -0.8}, "Ru 4d": {"electrons_per_atom": 7.3, "centre_eV": -2.48, "lower_mark_eV": -5.0, "upper_mark_eV": -0.6}, "B 2p": {"electrons_per_atom": 2.4, "centre_eV": -4.05, "lower_mark_eV": -5.8, "upper_mark_eV": -1.1}}, "states_at_the_fermi_level_per_eV_per_atom": 0.58, "mean_states_per_eV_per_atom_in_ranges_from_the_fermi_level": {"−1.5 to 0 eV": 1.03, "−0.3 to 0 eV": 0.76, "0 to 0.3 eV": 0.38, "0 to 1.5 eV": 0.24}, "shares_at_the_fermi_level_percent": {"Ru 4d": 54, "Hf 5d": 18, "B 2p": 7, "Zr 4d": 5, "the rest": 16}, "states_at_the_fermi_level_per_eV_per_atom_of_its_element": {"Hf 5d": 0.52, "Zr 4d": 0.31, "Ru 4d": 0.63, "B 2p": 0.19}}, "ground_state": {"method": "r²SCAN", "program": "our DFT code", "energy_above_hull_meV_per_atom": 24, "magnetic_order": "none"}, "notes_on_the_results": {"notes": ["Within 1.5 eV of the Fermi level the density of states, per eV and atom and averaged over about 0.1 eV, is highest (1.27) at −1.40 eV. Within 1.5 eV of the Fermi level it is lowest (0.14) at +0.75 eV."]}, "run_times": {"this_property": ["Our DFT code, r²SCAN single point with density of states (20 atoms, 176 k-points, 1,029-point k-mesh for the density of states): 70 s on 16 vCPUs (Intel Xeon)."]}}